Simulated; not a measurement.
{"formula": "Ho2O2S", "space_group": "P-3m1", "property": "Seebeck coefficient against doping and temperature", "of": {"carriers": "electrons"}, "method": {"name": "Boltzmann equation at a constant relaxation time, on r²SCAN's bands with spin–orbit coupling", "program": "VASP 6.6.1 and BoltzTraP2 26.3.1", "known_error": "In our only tests with gaps over 1 eV in r²SCAN, on three oxides and TiCoSb, whose gaps reach 2.2 eV, it fell short of all 14 measured coefficients, typically by a third."}, "notes": ["The bands are VASP's, with its own PAW files, since our DFT code can't give spin–orbit coupling with the PAW files that we made to hold 4f in the core. So their gap without the coupling can differ from the ground state's.", "BoltzTraP2 interpolated the bands from 129 k-points that symmetry leaves distinct, and misses further points near the edges by about 1 meV.", "Each mass is that of one parabolic band with as many electrons and the same conductivity or Seebeck coefficient.", "The values without an axis are for grains of all orientations side by side.", "While one sign of carrier conducts, the coefficient depends on how the relaxation time changes with energy, and not on its length. The second set of values has scattering in proportion to the density of states, which in doped crystals missed measurements by more, nearly always falling short, and sometimes had the wrong sign.", "Doping only moves the Fermi level in the static crystal's bands, which is crude at 10²¹ per cm³. Phonon drag and polarons are left out, and whether the crystal can be so doped or so heated isn't calculated.", "The remaining notes are on the crystal's structure and ground state.", "Ho is calculated as trivalent, with its 4f electrons held in the core, so their moment and levels are left out. Its PAW file is pslibrary's, regenerated with an added f projector that was set by agreement with VASP.", "The gap in r²SCAN is usually too narrow, but the 4f levels that are left out, above all Pr's and Tb's, can really lie inside a wide gap, and make the real one narrower still."], "caution": "The crystal's structure or ground state is in some doubt; see the notes after the results.", "structure": {"cell": {"a": 3.761, "c": 6.551}, "sites": [["Ho", "2d", "1/3", "2/3", 0.2834], ["O", "2d", "1/3", "2/3", 0.6289], ["S", "1a", 0, 0, 0]], "relaxed_in": "r²SCAN", "starting_structure": "a calculated one from the Materials Project"}, "values": {"net_doping_per_cm3": [1e+18, 1e+19, 1e+20, 1e+21], "seebeck_coefficient_microvolt_per_K": {"300 K": [-498, -302, -127, -39], "600 K": [-592, -395, -206, -76], "900 K": [-653, -455, -263, -110]}, "seebeck_coefficient_with_scattering_by_density_of_states_microvolt_per_K": {"300 K": [-446, -253, -90, -12], "600 K": [-536, -339, -153, -25], "900 K": [-587, -389, -197, -44]}, "seebeck_coefficient_by_axis_microvolt_per_K": {"a": {"300 K": [-497, -302, -126, -38], "600 K": [-590, -393, -205, -73], "900 K": [-649, -452, -259, -105]}, "c": {"300 K": [-499, -303, -129, -42], "600 K": [-596, -398, -211, -84], "900 K": [-661, -463, -271, -123]}}, "conductivity_over_relaxation_time_1e18_per_ohm_m_s": {"300 K": [0.042, 0.42, 4.1, 35], "600 K": [0.04, 0.4, 3.9, 34], "900 K": [0.038, 0.38, 3.7, 32]}, "conductivity_over_relaxation_time_by_axis_1e18_per_ohm_m_s": {"a": {"300 K": [0.046, 0.46, 4.5, 37], "600 K": [0.044, 0.44, 4.3, 36], "900 K": [0.041, 0.41, 4.0, 33]}, "c": {"300 K": [0.034, 0.34, 3.4, 31], "600 K": [0.033, 0.33, 3.3, 30], "900 K": [0.032, 0.32, 3.2, 29]}}, "fermi_level_above_the_conduction_band_bottom_eV": {"300 K": [-0.08, -0.02, 0.07, 0.3], "600 K": [-0.23, -0.1, 0.03, 0.29], "900 K": [-0.39, -0.21, -0.02, 0.27]}, "conductivity_mass_in_electron_masses": {"300 K": [0.67, 0.67, 0.69, 0.81], "600 K": [0.7, 0.7, 0.72, 0.83], "900 K": [0.75, 0.75, 0.76, 0.88]}, "seebeck_mass_in_electron_masses": {"300 K": [1.0, 1.0, 1.0, 1.3], "600 K": [1.1, 1.1, 1.1, 1.3], "900 K": [1.1, 1.1, 1.2, 1.4]}, "highest_power_factor_over_relaxation_time_1e10_W_per_m_K2_s": {"300 K": 6.6, "600 K": 20, "900 K": 39}, "doping_at_that_power_factor_per_cm3": {"300 K": 1e+20, "600 K": 6e+20, "900 K": 9e+20}, "seebeck_coefficient_at_that_power_factor_microvolt_per_K": {"300 K": -130, "600 K": -96, "900 K": -114}, "with_a_coefficient_of_at_least_100_microvolt_per_K": {"highest_power_factor_over_relaxation_time_1e10_W_per_m_K2_s": {"600 K": 20}, "doping_at_that_power_factor_per_cm3": {"600 K": 5e+20}, "seebeck_coefficient_at_that_power_factor_microvolt_per_K": {"600 K": -101}}, "gap_of_these_bands_eV": 3.35}, "ground_state": {"method": "r²SCAN", "program": "our DFT code", "energy_above_hull_meV_per_atom": 0, "magnetic_order_without_4f_moments": "none"}, "notes_on_the_results": {"notes": ["The bands have a gap of 3.35 eV, against a gap of 3.42 eV without spin–orbit coupling. The 4f electrons of Ho are held in the core. That leaves out their moments, which would scatter the carriers, and their levels, which may lie in the gap and trap them.", "Within 0.3 eV of their bottom, the conduction bands have minima at K (2 valleys) and at Γ (one valley, 0.22 eV higher). Valleys with a barrier of under 15 meV between them count as one.", "The highest power factor is sought among the dopings of 10¹⁷ to 10²¹ per cm³ that give the coefficient the carriers' own sign, and leave the Fermi level within 0.5 eV of the gap. At 600 K its coefficient is under 100 μV/K in size, so the carriers' own conduction of heat would leave a poor thermoelectric.", "The remaining notes are on the crystal's structure and ground state.", "Learned potentials relaxed some other structures of this formula and put them higher, and DFT didn't calculate them, so one may still be lower."]}, "run_times": {"this_property": ["VASP, r²SCAN single point, 2 runs (5 atoms): 21 s (75 k-points, light settings) and 43 s (288 k-points) on 4 vCPUs (AMD EPYC).", "VASP, r²SCAN single point with band energies (5 atoms, 144 k-points, bands at 164 k-points): 99 s on 4 vCPUs (Intel Xeon).", "VASP, r²SCAN+SOC single point with band energies, 2 runs (5 atoms, 144 k-points): 9.6 min (bands at 69 k-points) and 11 min (bands at 96 k-points) on 4 vCPUs (AMD EPYC).", "BoltzTraP2, band interpolation and Boltzmann transport (5 atoms, 4 bands, 129 irreducible k-points): 5 s on 4 vCPUs (AMD EPYC).", "BoltzTraP2, band interpolation and search for valleys (5 atoms, 4 bands, 129 irreducible k-points): 3 s on 4 vCPUs (AMD EPYC).", "Together these used 93 vCPU-minutes."]}}